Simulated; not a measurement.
{"formula": "Tl2CeCu2S4", "space_group": "C2/m", "property": "relaxed structure and formation energy", "method": {"name": "r²SCAN", "program": "our DFT code", "known_error": "On compounds other than oxides and halides in our tests, it missed measured formation enthalpies by 0.06 eV per atom and volumes by 1.6% on average. Its competing phases and elements may have used any of our builds. Put on one zero, their energies agreed within 0.13 meV per atom in nine of ten, but about one magnetic run in fifty ended in another state."}, "notes": ["A learned potential took the relaxation's first steps, and DFT finished it. No distortion of lower symmetry was looked for, except any that an order of spins or orbitals brings, so the crystal may be unstable against one.", "The values with spin–orbit coupling rest on a further run, with no atom moved. All the others leave it out. In our tests on six compounds, our DFT code and VASP differed by 0.01 eV per atom on average in the coupling's effect on the formation energy.", "The hull is built from a list of measured and predicted phases of these elements, in the same method. Most of those were relaxed by a learned potential and then loosely by DFT, which in a few left the potential's cell as it was.", "In our tests the cohesive energies of 22 transition metals missed by 0.4 eV per atom on average, and a compound carries its elements' errors in proportion.", "Without spin–orbit coupling, which lowers free atoms of Tl, Pb, Bi and Po, the cohesive energy is too high.", "A label such as S1 counts that element's sites, in the structure's order.", "The formation energy is relative to hcp Tl, fcc Ce, fcc Cu and orthorhombic S₈.", "Our list of phases has no other structure of this formula, so none was compared.", "r²SCAN leaves the 4f electron of trivalent Ce at the Fermi level, which can make an insulator a metal. A partly filled 4f shell has several states in r²SCAN, and a calculation can end in one that is up to 0.1 eV per atom above the lowest.", "r²SCAN puts Cu's and Ag's filled d levels too high, so such a compound's gap is typically 0.6 to 1.1 eV too narrow, and can close.", "With spin–orbit coupling a gap in r²SCAN is usually too narrow, so it needn't be nearer the real one than the gap without."], "caution": "Some of these results are doubtful; see the notes after them.", "structure": {"cell": {"a": 14.388, "b": 3.964, "c": 7.675, "beta": 109.4}, "sites": [["Tl", "4i", 0.1403, 0, 0.5734], ["Ce", "2a", 0, 0, 0], ["Cu", "4i", 0.3186, 0, 0.0128], ["S", "4i", 0.2003, 0, 0.1669], ["S", "4i", 0.4746, 0, 0.2288]], "relaxed_in": "r²SCAN", "before_relaxation": {"source": "a calculated one from the Alexandria database", "space_group": "C2/m", "cell": {"a": 14.451, "b": 3.986, "c": 7.734, "beta": 109.27}, "sites": [["Tl", "4i", 0.1401, 0, 0.5779], ["Ce", "2a", 0, 0, 0], ["Cu", "4i", 0.3193, 0, 0.0133], ["S", "4i", 0.1996, 0, 0.1665], ["S", "4i", 0.4754, 0, 0.2276]]}}, "values": {"formation_energy_eV_per_atom": -0.991, "energy_above_hull_meV_per_atom": 0, "cohesive_energy_eV_per_atom": 4.07, "band_gap_eV": 0.43, "gap_is_direct": false, "least_direct_gap_eV": 0.49, "density_g_per_cm3": 6.47, "volume_Å3_per_atom": 22.93, "magnetic_order": "none", "formation_energy_with_spin_orbit_eV_per_atom": -0.957, "band_gap_with_spin_orbit_eV": 0.3, "least_direct_gap_with_spin_orbit_eV": 0.42, "dimensions_of_bonding": 3, "is_polar": false, "nearest_neighbours_Å": {"Cu–S": 2.31, "Ce–S": 2.74, "Tl–S": 3.18}, "neighbours": {"Tl": "7 S at 3.18 to 3.52 Å and 1 Cu at 3.49 Å", "Ce": "6 S (2 at 2.74 and 4 at 2.75 Å), 4 Cu at 3.30 Å and 2 Ce at 3.96 Å [CeS₆ octahedron]", "Cu": "4 S (1 at 2.31, 1 at 2.37 and 2 at 2.38 Å), 2 Cu at 2.76 Å, 2 Ce at 3.30 Å and 1 Tl at 3.49 Å [CuS₄ tetrahedron]", "S1": "3 Cu (1 at 2.37 and 2 at 2.38 Å), 1 Ce at 2.74 Å and 3 Tl (2 at 3.18 and 1 at 3.50 Å)", "S2": "1 Cu at 2.31 Å, 2 Ce at 2.75 Å and 4 Tl (2 at 3.26 and 2 at 3.52 Å)"}, "shortest_distances_of_other_pairs_Å": {"Tl–Tl": 3.81}, "lowest_mixture_of_other_formulas": [{"formula": "TlCeCuS3", "space_group": "Cmcm", "share_of_atoms": 0.667, "formation_energy_eV_per_atom": -1.293, "structure_is_from": "Alexandria"}, {"formula": "TlCuS", "space_group": "Pnma", "share_of_atoms": 0.333, "formation_energy_eV_per_atom": -0.359, "structure_is_by_analogy": true}], "energy_above_that_mixture_meV_per_atom": -9}, "notes_on_the_results": {"notes": ["With a gap as narrow as this crystal's, r²SCAN can put the wrong valley lowest, as it does in Ge.", "Through its 7 S, Tl shares faces with 3 Tl and 1 Ce, edges with 4 Tl, 1 Ce and 3 Cu, and corners with 6 Ce and 7 Cu. Through its 6 S, Ce shares faces with 2 Tl, edges with 2 Tl, 2 Ce and 4 Cu, and corners with 12 Tl and 2 Cu. Through its 4 S, Cu shares edges with 3 Tl, 2 Ce and 2 Cu, and corners with 7 Tl, 1 Ce and 2 Cu (Cu–S–Cu 113°).", "The relaxed crystal is itself among the listed phases, one from Alexandria.", "No moments survive from a start with parallel spins.", "The band gap is indirect, from Γ to the zone-boundary point k = (0.5, 0.5, 0). The least direct gap lies at Γ. Here k is in the reciprocal axes of the conventional cell.", "Spin–orbit coupling changes the gap by at most a third, and on average narrows the direct gaps by under a third of the least one, so the bands are taken not to be inverted by it.", "Its Ce comes out tetravalent, with no moment, which is doubtful in a compound without N, O, F or Cl: in our tests Ce was trivalent in all 30 such compounds that had a gap and a measured structure, though most of their formulas ask for that. So the real crystal, if it exists, may have moments on Ce, and then a narrower gap or none, whatever the method's usual error."]}, "run_times": {"relaxation_and_ground_state": ["The learned potential PET-MAD, first guess at the structure, which DFT may not use (9 atoms): 13 s on 4 vCPUs (AMD EPYC).", "Our DFT code, r²SCAN single point, 2 runs (9 atoms): 7 s (60 k-points, spin-polarised) and 14 s (192 k-points) on 16 vCPUs.", "Our DFT code, r²SCAN single point (9 atoms, 60 k-points): 11 s on 4 vCPUs (AMD EPYC).", "Our DFT code, r²SCAN relaxation, 2 runs (9 atoms): 20 s (96 k-points, 6 steps) and 21 s (200 k-points, 2 steps) on 4 vCPUs.", "Our DFT code, r²SCAN single point with band energies (9 atoms, 108 k-points, bands at 179 k-points): 9 s on 16 vCPUs (AMD EPYC).", "Our DFT code, r²SCAN single point with band energies (9 atoms, 108 k-points, bands at 19 k-points): 16 s on 4 vCPUs (AMD EPYC).", "Our DFT code, r²SCAN+SOC single point with band energies, 2 runs (9 atoms, 60 k-points): 8 s (bands at 12 k-points) and 10 s (with a search for the band edges over many further k-points) on 16 vCPUs (AMD EPYC).", "Together these used 18 vCPU-minutes."]}}